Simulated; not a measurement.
{"formula": "GeIrSe", "space_group": "P2_1", "property": "point defect", "of": {"defect": "F on Se's site", "site": ["Se", "2a", 0.3368, 0.2591, 0.9382]}, "method": {"name": "HSE06 supercell at one k-point, with the atoms held where r²SCAN left them after a search in PBEsol, and corrected for its size", "program": "VASP 6.6.1, with our DFT code for the band gap and the permittivities, and pydefect 0.10.1 for the correction"}, "notes": ["Charges from +1 to −1 were calculated, in a supercell of 72 atoms whose images lie 11.5 Å apart. There, at one mean-value k-point, away from Γ, VASP relaxed twelve defect structures with PBEsol, and then, with r²SCAN, the best at each charge that the defect held. A relaxation stops, often at its first step in the second functional, once it is predicted to gain under 4 meV more in the first or 8 meV in the second, and that gain is counted. One that runs out of steps may have up to 50 meV left. The size correction (after Kumagai and Oba) uses a static permittivity of 24 to 25 by axis. Of two sites it is on the one that is lowest at a charge of +1, by 0.29 eV in PBEsol. Its other charges were started only there, and on another site its levels may differ.", "Only the nearest neighbours are listed, so longer bonds may be left out.", "The remaining notes are on the crystal's structure and ground state.", "With spin–orbit coupling a gap in r²SCAN is usually too narrow, so it needn't be nearer the real one than the gap without."], "caution": "Some of these results are doubtful; see the notes after them.", "values": {"host_band_gap_eV": 1.35, "stable_charges": [1, 0, -1], "transition_levels": [{"charges": "+1/0", "above_valence_band_eV": 0.53, "below_conduction_band_eV": 0.82}, {"charges": "0/-1", "above_valence_band_eV": 0.63, "below_conduction_band_eV": 0.72}]}, "structure": {"cell": {"a": 6.167, "b": 6.13, "c": 6.267, "beta": 113.92}, "sites": [["Ge", "2a", 0.1481, 0, 0.1285], ["Ge", "2a", 0.345, 0.494, 0.4279], ["Ir", "2a", 0.2708, 0.139, 0.5432], ["Ir", "2a", 0.2771, 0.64, 0.0442], ["Se", "2a", 0.1539, 0.7529, 0.6243], ["Se", "2a", 0.3368, 0.2591, 0.9382]], "relaxed_in": "r²SCAN", "starting_structure": "a calculated one from the Alexandria database"}, "ground_state": {"method": "r²SCAN", "program": "our DFT code", "energy_above_hull_meV_per_atom": 43, "magnetic_order": "none"}, "notes_on_the_results": {"notes": ["VASP then ran HSE06 on three of the defect's structures and on the perfect cell, with the atoms held. Those are the states that were stable in r²SCAN or might become so, and the hybrid hasn't tested any other charge. The valence-band top is the perfect cell's highest level, moved by r²SCAN's step from its k-point to the true top, and the gap of 1.4 eV is HSE06's by our DFT code. These values leave out spin–orbit coupling, which narrows the ground state's gap by 0.14 eV.", "As the Fermi level rises through the gap, the defect's charge goes from +1 to 0, then −1. (+1/0) lies 0.53 eV above the valence-band top and 0.82 eV below the conduction-band bottom. (0/−1) lies 0.63 eV above the valence-band top and 0.72 eV below the conduction-band bottom.", "Counting from the valence-band top, the study from r²SCAN's energies, in the same gap, has (+1/0) at 0.55 eV; (0/−1) at 0.66 eV.", "At a charge of +1, it has 3 Ir at 2.37 to 2.60 Å and 1 Ge at 2.55 Å, where Se had 3 Ir at 2.45 to 2.49 Å and 1 Ge at 2.53 Å. At a charge of 0, with one unpaired electron and 69% of the atoms' spin on two Ir, it has 1 Ge at 2.03 Å and 1 Ir at 2.59 Å, where Se had 3 Ir at 2.45 to 2.49 Å and 1 Ge at 2.53 Å (of which 2 Ir are now 2.71 to 2.84 Å away), and lies 0.4 Å off the site. At a charge of −1, it has 1 Ge at 1.95 Å and 1 Ir at 2.66 Å, where Se had 3 Ir at 2.45 to 2.49 Å and 1 Ge at 2.53 Å (of which 2 Ir are now 2.90 to 2.95 Å away), and lies 0.5 Å off the site.", "The charge 0 is stable by only 0.05 eV, which is within this method's error, so it may not be stable at all.", "The remaining notes are on the crystal's structure and ground state.", "The crystal lies 43 meV per atom above another structure of this formula, one built by analogy with a form of IrGeAs, in space group P2_1/c.", "At its size, the gap in r²SCAN is typically 20 to 40% too narrow, by our tests, and can be under half the real one."], "on_the_method": {"known_error": "Twenty donors' levels were 0.13 eV from measured ones on average, but the eight deeper than 0.1 eV were 0.3 off and the worst 1.2."}}, "run_times": {"this_property": ["Our DFT code, r²SCAN single point (12 atoms, 48 k-points): 11 s on 4 vCPUs (AMD EPYC).", "Our DFT code, HSE06 single point with band energies (12 atoms, 72 k-points, bands at 7 k-points): 3.8 min on 16 vCPUs (AMD EPYC).", "Our DFT code, r²SCAN single point with band energies (12 atoms, 96 k-points, bands at 4 k-points): 20 s on 4 vCPUs (AMD EPYC).", "Our DFT code, r²SCAN DFPT Γ-point phonons, permittivity and Born charges with their ground state (12 atoms, 5×5×5 k-mesh, further k-points of its own for the field's response): 2.1 min on 16 vCPUs (AMD EPYC).", "pydefect, finite-size charge corrections, 13 runs: 1 to 3 s each on 4 vCPUs, summing to 36 s.", "Its runs, timed or not, include those on the perfect crystal, and the semilocal search for the defect's structures."]}}